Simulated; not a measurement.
{"formula": "Cs3LaBi2Se6", "space_group": "C2/m", "property": "electric field gradients and quadrupole couplings", "method": {"name": "r²SCAN+rVV10", "program": "dft", "known_error": "In our tests on 74 crystals, 83 quadrupole couplings of various elements lay typically 10% from the measured ones, and within 25% four times in five, though small ones can be far off."}, "notes": ["The gradients are for atoms at rest. Vzz is the tensor's principal value of largest size. A coupling is the size of eQVzz/h, for the isotope's tabulated quadrupole moment Q (Stone, IAEA, INDC(NDS)-0833, 2021, and for Bi arXiv:2503.19488). A site's number counts its element's sites in the structure's order. The gradients are calculated with harder PAW data than usual, which can change the gradients at elements other than Bi by about a tenth.", "Spin–orbit coupling is left out, which can move the gradients at and beside Bi. In our tests it moved some heavy elements' by next to nothing, and Bi's in Bi₂Se₃ by over half.", "The remaining notes are on the crystal's structure and ground state.", "Without spin–orbit coupling, the gap in r²SCAN+rVV10 of a compound of Pb, Bi or Po can be far wider than the real one, as it is in PbTe and Bi₂Te₃.", "With spin–orbit coupling a gap in r²SCAN+rVV10 is usually too narrow, so it needn't be nearer the real one than the gap without."], "values": {"sites": {"Cs1": {"Vzz_1e21_V_per_m2": -13.1, "asymmetry": 0.01, "isotope": "133Cs", "quadrupole_coupling_size_MHz": 1.09, "highest_NQR_line_MHz": 0.233}, "Cs2": {"Vzz_1e21_V_per_m2": -12.9, "asymmetry": 0.02, "isotope": "133Cs", "quadrupole_coupling_size_MHz": 1.07, "highest_NQR_line_MHz": 0.229}, "La": {"Vzz_1e21_V_per_m2": 5.45, "asymmetry": 0.0, "isotope": "139La", "quadrupole_coupling_size_MHz": 27.1, "highest_NQR_line_MHz": 5.81}, "Bi": {"Vzz_1e21_V_per_m2": -2.53, "asymmetry": 0.06, "Vzz_axis": "at 56° to its shortest bond (to Se)", "isotope": "209Bi", "quadrupole_coupling_size_MHz": 25.9, "highest_NQR_line_MHz": 4.31}, "Se1": {"Vzz_1e21_V_per_m2": -15.0, "asymmetry": 0.22}, "Se2": {"Vzz_1e21_V_per_m2": -14.9, "asymmetry": 0.21}}}, "structure": {"cell": {"a": 7.548, "b": 13.078, "c": 8.703, "beta": 106.82}, "sites": [["Cs", "2a", 0, 0, 0], ["Cs", "4g", 0, 0.3338, 0], ["La", "2d", 0, 0.5, 0.5], ["Bi", "4h", 0, 0.1666, 0.5], ["Se", "4i", 0.2255, 0, 0.6937], ["Se", "8j", 0.234, 0.3305, 0.694]], "relaxed_in": "r²SCAN+rVV10", "starting_structure": "a calculated one from the Alexandria database"}, "ground_state": {"method": "r²SCAN+rVV10", "program": "dft", "energy_above_hull_meV_per_atom": 0, "magnetic_order": "none"}, "notes_on_the_results": {"notes": ["By Löwdin's projections, Bi's p orbital along the axis of Vzz holds 0.75 electrons, and the two across it 0.74 each on average. These counts move charge from anions to cations, so they compare only between sites with like neighbours, and to about 0.03 electron. In our tests an imbalance of under 0.2 electron followed the gradient poorly."]}, "run_times": {"this_property": ["r²SCAN+rVV10 single point with electric field gradients (12 atoms, 100 k-points, 800 eV cutoff): 25 s on 16 vCPUs (AMD EPYC).", "r²SCAN+rVV10 single point (12 atoms, 100 k-points): 9 s on 16 vCPUs (AMD EPYC).", "Together these used 9.1 vCPU-minutes."]}}